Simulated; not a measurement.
{"formula": "Cu2GaAl", "space_group": "Pmmn", "property": "orbital make-up of the electronic states", "method": {"name": "r²SCAN, with Löwdin's projections of the states", "program": "our DFT code", "known_error": "In our tests on 61 crystals, our DFT code and VASP agreed within 0.05 eV on a centre and 1 point on a share nine times in ten, but another choice of orbitals often changes a share by 10 to 60% of itself, and typically moves a centre by 0.1 eV, or by 0.3 for an early metal's d and 0.7 for a metal's p."}, "notes": ["Our DFT code projects the states on free atoms' orbitals, made orthogonal by Löwdin's method, and our own script averages over energy, so counts and shares are approximate.", "A shell's centre is the mean energy of the middle 80% of its filled states, over all its element's atoms, and its marks are the means around their 10% and 90% points. Its count includes its share of the bonds, so a formally empty shell has one too.", "Energies are from the Fermi level, and states are counted down to −12 eV, or −17 for Ga 4s, Ga 4p and Al 3p. A shell may have gaps between its marks, so its centre is a mean and needn't be a level. Weight in a distant band can pull a mark far out, and the centre too.", "Densities of states are of both spins, and are converged to about 5%, except beside narrow peaks and in dips. Those at the Fermi level are averaged over about 0.1 eV, so beside a steep edge they take in its tail.", "The rest of the states lies in shells that aren't named, such as most elements' outer s, or in no orbital, as between the atoms. Most metals' empty p shells aren't projected on, so their neighbours' counts and shares take in part of that weight."], "structure": {"origin_choice": 2, "cell": {"a": 4.378, "b": 5.309, "c": 4.506}, "sites": [["Cu", "4e", 0.25, 0.501, 0.1725], ["Ga", "2a", 0.25, 0.25, 0.6861], ["Al", "2b", 0.25, 0.75, 0.6802]], "relaxed_in": "r²SCAN", "starting_structure": "a calculated one from the Open Quantum Materials Database"}, "values": {"filled_shells": {"Cu 3d": {"electrons_per_atom": 9.7, "centre_eV": -4.13, "lower_mark_eV": -5.3, "upper_mark_eV": -3.0}, "Ga 4s": {"electrons_per_atom": 1.1, "centre_eV": -7.68, "lower_mark_eV": -11.0, "upper_mark_eV": -1.8}, "Ga 4p": {"electrons_per_atom": 2.7, "centre_eV": -4.6, "lower_mark_eV": -8.7, "upper_mark_eV": -1.1}, "Al 3p": {"electrons_per_atom": 2.4, "centre_eV": -4.98, "lower_mark_eV": -9.8, "upper_mark_eV": -1.2}}, "states_at_the_fermi_level_per_eV_per_atom": 0.16, "mean_states_per_eV_per_atom_in_ranges_from_the_fermi_level": {"−1.5 to 0 eV": 0.23, "−0.3 to 0 eV": 0.17, "0 to 0.3 eV": 0.17, "0 to 1.5 eV": 0.3}, "shares_at_the_fermi_level_percent": {"Ga 4p": 29, "Al 3p": 21, "Cu 3d": 17, "Ga 4s": 7, "the rest": 27}, "states_at_the_fermi_level_per_eV_per_atom_of_its_element": {"Cu 3d": 0.054, "Ga 4s": 0.044, "Ga 4p": 0.19, "Al 3p": 0.13}}, "ground_state": {"method": "r²SCAN", "program": "our DFT code", "energy_above_hull_meV_per_atom": 70, "magnetic_order": "none"}, "notes_on_the_results": {"notes": ["Within 1.5 eV of the Fermi level the density of states, per eV and atom and averaged over about 0.1 eV, is highest (0.40) at +1.10 eV. Within 1.5 eV of the Fermi level it is lowest (0.15) at −0.05 eV."]}, "run_times": {"this_property": ["Our DFT code, r²SCAN single point with density of states (8 atoms, 448 k-points, 2,925-point k-mesh for the density of states): 15 s on 16 vCPUs (AMD EPYC)."]}}